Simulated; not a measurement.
{"formula": "AgMnCl4", "space_group": "C2/c", "property": "relaxed structure and formation energy", "method": {"name": "r²SCAN+U+rVV10 (U = 1.7 eV on Mn)", "program": "dft", "known_error": "On oxides and halides with a U in our tests, it missed measured formation enthalpies by 0.03 eV per atom and volumes by 2% on average. Its competing phases and elements may have used any of our builds. Put on one zero, their energies agreed within 0.13 meV per atom in nine of ten, but about one magnetic run in fifty ended in another state."}, "notes": ["A learned potential took the relaxation's first steps, and DFT finished it. No distortion of lower symmetry was looked for, except any that an order of spins or orbitals brings, so the crystal may be unstable against one.", "The hull is built from a list of measured and predicted phases of these elements, in the same method. Most of those were relaxed by a learned potential and then loosely by DFT, which in a few left the potential's cell as it was.", "The energies of the metals with a U, and of O₂, F₂ and Cl₂, each have a shift that is fitted to measured formation enthalpies.", "A label such as Cl1 counts that element's sites, in the structure's order.", "The formation energy is relative to fcc Ag, Mn's fitted energy and Cl₂'s fitted energy.", "Our list of phases has no other structure of this formula, so none was compared.", "Its gap is called direct or indirect in the zone of the magnetic cell, which is twice as large as the crystal's primitive cell and folds its bands.", "In our tests on five chlorides and bromides, the gap in r²SCAN with a U was up to 1.5 eV too narrow.", "r²SCAN+U+rVV10 can choose the wrong magnetic order, or give one to a crystal that really has none."], "caution": "Some of these results are doubtful; see the notes after them.", "values": {"formation_energy_eV_per_atom": -1.03, "energy_above_hull_meV_per_atom": 38, "band_gap_eV": 0.26, "gap_is_direct": false, "least_direct_gap_eV": 0.37, "density_g_per_cm3": 3.69, "volume_Å3_per_atom": 22.88, "magnetic_order": "antiferromagnetic", "kind_of_order_is_decided_in_this_method": true, "net_moment_μB_per_formula_unit": 0.0, "dimensions_of_bonding": 2, "is_polar": false, "nearest_neighbours_Å": {"Mn–Cl": 2.31, "Ag–Cl": 2.66}, "neighbours": {"Ag": "6 Cl (2 at 2.66, 2 at 2.68 and 2 at 2.85 Å) [AgCl₆ octahedron, angles 73 to 108°]", "Mn": "6 Cl (2 at 2.31, 2 at 2.32 and 2 at 2.73 Å) [MnCl₆ octahedron, uneven bonds, angles 86 to 94°]", "Cl1": "1 Mn at 2.31 Å and 2 Ag at 2.66 and 2.85 Å", "Cl2": "2 Mn at 2.32 and 2.73 Å and 1 Ag at 2.68 Å"}, "shortest_distances_of_other_pairs_Å": {"Ag–Ag": 3.7, "Mn–Mn": 3.7, "Ag–Mn": 3.71}, "lowest_mixture_of_other_formulas": [{"formula": "Ag3Cl5", "space_group": "C2/m", "share_of_atoms": 0.444, "formation_energy_eV_per_atom": -0.551, "structure_is_by_analogy": true}, {"formula": "MnCl2", "space_group": "R-3m", "share_of_atoms": 0.333, "formation_energy_eV_per_atom": -1.635, "structure_is_from": "the Materials Project"}, {"formula": "MnCl3", "space_group": "P-1", "share_of_atoms": 0.222, "formation_energy_eV_per_atom": -1.253, "structure_is_by_analogy": true}], "energy_above_that_mixture_meV_per_atom": 38}, "structure": {"cell": {"a": 15.258, "b": 3.704, "c": 11.588, "beta": 123.05}, "sites": [["Ag", "4e", 0, 0.2098, 0.25], ["Mn", "4c", 0.25, 0.25, 0], ["Cl", "8f", 0.0841, 0.2524, 0.9596], ["Cl", "8f", 0.1987, 0.3249, 0.3278]], "relaxed_in": "r²SCAN+U+rVV10 (U = 1.7 eV on Mn)", "before_relaxation": {"source": "a calculated one from the Alexandria database", "space_group": "C2/c", "cell": {"a": 16.061, "b": 3.777, "c": 12.873, "beta": 125.36}, "sites": [["Ag", "4e", 0, 0.2314, 0.25], ["Mn", "4c", 0.25, 0.25, 0], ["Cl", "8f", 0.0849, 0.2491, 0.9387], ["Cl", "8f", 0.209, 0.3415, 0.3453]]}}, "notes_on_the_results": {"notes": ["Through its 6 Cl, Ag shares edges with 2 Ag and 4 Mn. Through its 6 Cl, Mn shares edges with 4 Ag and 2 Mn.", "The strongest bonds, judged by their lengths, form layers, and the shortest contact between those is Cl–Cl at 3.49 Å.", "Occupations of the d shells' natural orbitals, out of 1 for each spin, with U = 1.7 eV on Mn: Mn, majority 1.00 × 3, 0.99, 0.66 and minority 0.24, 0.12, 0.07, 0.05, 0.04.", "The electrons with a U may settle in several states, and this is the lowest that a search found in this cell."]}, "run_times": {"relaxation_and_ground_state": ["The learned potential PET-OMat, first guess at the structure, which DFT may not use (12 atoms): 8 s on 4 vCPUs (Intel Xeon).", "r²SCAN+U+rVV10 single point, 2 runs (12 atoms, 36 k-points, spin-polarised): 9 to 17 s each on 4 vCPUs (AMD EPYC).", "r²SCAN+U+rVV10 single point, 26 runs (spin-polarised): from 7 s (12 atoms, 81 k-points, light settings) to 67 s (48 atoms, 32 k-points, light settings) on 16 vCPUs (AMD EPYC), summing to 7.0 min.", "r²SCAN+U+rVV10 search for the lowest filling of the orbitals, 2 runs (spin-polarised, light settings): 15 s (12 atoms, 10 k-points) and 38 s (24 atoms, 6 k-points) on 4 vCPUs (AMD EPYC).", "r²SCAN+U+rVV10 relaxation, 5 runs (spin-polarised): from 13 s (12 atoms, 81 k-points, 2 steps) to 2.9 min (24 atoms, 216 k-points, 4 steps) on 16 vCPUs (AMD EPYC), summing to 5.0 min.", "r²SCAN+U+rVV10 single point with band energies, 2 runs (24 atoms, 216 k-points, spin-polarised): 77 s (bands at 22 k-points) and 2.2 min (bands at 152 k-points) on 16 vCPUs (AMD EPYC).", "Together these used 4.2 vCPU-hours."]}}